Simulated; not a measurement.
{"formula": "NiCo2S4", "space_group": "Fd-3m", "property": "surface energy and work function", "of": {"face": "(1 0 0)", "terminations": ["half a plane of Ni, with 2 S at 1.08 Å beneath it as cut", "half a plane of Ni, with 2 S at 1.08 Å beneath it as cut"]}, "method": {"name": "r²SCAN on a slab", "program": "dft", "known_error": "In our r²SCAN tests, work functions were 0.2 eV too low on average and up to 0.7 (37 faces of 16 crystals), and five elements' mean surface energies within 21% of measurement; compounds' are untested."}, "notes": ["The slab has no spin, so any moment that Ni or Co would take up at the face is left out.", "The surface stress is rough: in our test on one face of a metal, it went from 0.8 to 1.9 N/m with the mesh and the thickness.", "The cut leaves half of one plane on each side, and a face that ends in a whole plane can have very different values.", "The cut breaks 9.3 Co–S (2.24 Å) and 4.6 Ni–S (2.16 Å) bonds per nm², for the two new faces together.", "The slab's two sides end in the same planes, but their atoms may lie differently, so its energy and stress are their means, and any pair of numbers has one for each.", "The slab is bare and stoichiometric. A learned potential (PET-OMat) chose its cut and starting positions, from which r²SCAN relaxed it, with its middle held. A reconstruction may have been missed, and no other thickness was tried."], "caution": "Some of these results are doubtful; see the notes after them.", "values": {"mean_surface_energy_J_per_m2": 0.92, "work_function_eV": [5.3, 5.41], "mean_tensile_surface_stress_averaged_over_directions_N_per_m": 0.1, "outer_atoms_move_out_from_slab_middle_A": [{"Ni": -0.81}, {"Ni": -1.81}]}, "structure": {"origin_choice": 2, "cell": {"a": 9.299}, "sites": [["Ni", "8a", 0.125, 0.125, 0.125], ["Co", "16d", 0.5, 0.5, 0.5], ["S", "32e", 0.259, 0.259, 0.259]], "relaxed_in": "r²SCAN", "starting_structure": "a calculated one from the Materials Project", "slab": {"atoms": 84, "thickness_A": 13.9, "surface_cell": {"a": 6.58, "b": 13.15, "gamma": 90.0}}}, "ground_state": {"method": "r²SCAN", "program": "dft", "energy_above_hull_meV_per_atom": 0, "magnetic_order": "none"}, "notes_on_the_results": {"notes": ["Relaxing forms new Ni–S bonds of 2.25 Å in place of severed ones.", "It moves Ni atoms by up to 1.8 Å, so the values are of a face that has rearranged, and may no longer end as it was cut.", "Another cut of this face gives 0.87 J/m², as the mean of its two sides."]}, "run_times": {"this_property": ["The learned potential PET-OMat, first guess at the structure, which DFT may not use (14 atoms): 12 s on 4 vCPUs (Intel Xeon).", "The learned potential PET-OMat, screening and relaxations of candidate slabs, 3 runs (at most 112 atoms): from 1.9 min (1 face) to 7.8 min (8 faces) on 16 vCPUs (Intel Xeon), summing to 12 min.", "r²SCAN relaxation in a fixed cell, 6 runs (cell with vacuum): from 24 s (28 atoms, 36 k-points, 5 steps) to 4.9 min (84 atoms, 18 k-points, 10 steps) on 16 vCPUs (Intel Xeon), summing to 13 min.", "r²SCAN single point, 8 runs: from 28 s (28 atoms, 81 k-points, cell with vacuum) to 4.0 min (84 atoms, 45 k-points, cell with vacuum) on 16 vCPUs (Intel Xeon), summing to 17 min.", "r²SCAN single point, 3 runs (14 atoms): from 97 s (1,053 k-points) to 3.0 min (1,080 k-points) on 4 vCPUs (Intel Xeon), summing to 6.4 min.", "Together these used 12 vCPU-hours.", "These runs were for 6 cuts of its faces together."]}}